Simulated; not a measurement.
{"formula": "Y4InSn3", "space_group": "Pmm2", "property": "Mössbauer parameters", "of": {"nucleus": "119Sn"}, "method": {"name": "r²SCAN", "program": "dft", "known_error": "In our tests its isomer shifts missed 27 measured ones by 0.12 mm/s on average, and its splittings were typically a quarter off, and too large for tin(II)."}, "notes": ["The parameters are for atoms at rest. Velocities are for the γ ray of 23.87 keV. The splitting has the sign of eQVzz, for the excited level's tabulated quadrupole moment Q of −132 mb (Stone, IAEA, INDC(NDS)-0833, 2021). A site's number counts its element's sites in the structure's order.", "The isomer shift is against CaSnO₃ or SnO₂, from the density at the nucleus by a straight line that is fitted to the measured shifts of 27 sites. How well it ranks similar crystals hasn't been tested.", "Spin–orbit coupling is left out, which can move the gradients at and beside In and Sn. In our tests it moved some heavy elements' by next to nothing, and Bi's in Bi₂Se₃ by over half."], "structure": {"cell": {"a": 4.287, "b": 4.528, "c": 11.421}, "sites": [["Y", "1a", 0, 0, 0], ["Y", "1b", 0, 0.5, 0.4995], ["Y", "1c", 0.5, 0, 0.2712], ["Y", "1d", 0.5, 0.5, 0.7709], ["In", "1a", 0, 0, 0.724], ["Sn", "1b", 0, 0.5, 0.2283], ["Sn", "1c", 0.5, 0, 0.5479], ["Sn", "1d", 0.5, 0.5, 0.0436]], "relaxed_in": "r²SCAN", "starting_structure": "a guess, made by putting other elements into a structure that a learned potential had relaxed, and scaling its cell"}, "values": {"sites": {"Sn1": {"isomer_shift_mm_per_s": 1.88, "quadrupole_splitting_mm_per_s": 1.11, "Vzz_1e21_V_per_m2": -13.3, "asymmetry": 0.22, "Vzz_axis": "along b"}, "Sn2": {"isomer_shift_mm_per_s": 1.81, "quadrupole_splitting_mm_per_s": 0.79, "Vzz_1e21_V_per_m2": -9.53, "asymmetry": 0.07, "Vzz_axis": "along b"}, "Sn3": {"isomer_shift_mm_per_s": 1.89, "quadrupole_splitting_mm_per_s": 1.14, "Vzz_1e21_V_per_m2": -13.6, "asymmetry": 0.23, "Vzz_axis": "along b"}}, "mean_isomer_shift_mm_per_s": 1.86}, "ground_state": {"method": "r²SCAN", "program": "dft", "energy_above_hull_meV_per_atom": 19, "magnetic_order": "none"}, "notes_on_the_results": {"notes": ["By Löwdin's projections, Sn1's valence shell holds 1.35 s and 3.08 p electrons, of which the p orbital along the axis of Vzz holds 1.16 electrons, and the two across it 0.96 each on average; Sn2's valence shell holds 1.30 s and 3.13 p electrons, of which the p orbital along the axis of Vzz holds 1.15 electrons, and the two across it 0.99 each on average; Sn3's valence shell holds 1.36 s and 3.07 p electrons, of which the p orbital along the axis of Vzz holds 1.15 electrons, and the two across it 0.96 each on average. These counts move charge from anions to cations, so they compare only between sites with like neighbours, and to about 0.03 electron. In our tests an imbalance of under 0.2 electron followed the gradient poorly. In a few test crystals an s electron was worth about +3.6 mm/s of shift, and a p electron −0.4."]}, "run_times": {"this_property": ["r²SCAN single point with electric field gradients, 2 runs (8 atoms): 16 s (800 k-points) and 30 s (1,800 k-points) on 16 vCPUs (AMD EPYC).", "r²SCAN single point (8 atoms, 384 k-points): 44 s on 4 vCPUs (AMD EPYC).", "Together these used 15 vCPU-minutes."]}}